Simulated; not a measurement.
{"formula": "Sr2InBiAs", "space_group": "P2_1/m", "property": "relaxed structure and formation energy", "method": {"name": "r²SCAN+rVV10", "program": "dft"}, "notes": ["A learned potential took the relaxation's first steps, and DFT finished it. No distortion of lower symmetry was looked for, except any that an order of spins or orbitals brings, so the crystal may be unstable against one.", "The values with spin–orbit coupling rest on a further run, with no atom moved. All the others leave it out.", "The hull is built from a list of measured and predicted phases of these elements, in the same method. Most of those were relaxed by a learned potential and then loosely by DFT, which in a few left the potential's cell as it was.", "Without spin–orbit coupling, which lowers free atoms of Tl, Pb, Bi and Po, the cohesive energy is too high.", "The states at the Fermi level are averaged over about 0.1 eV.", "A label such as Sr1 counts that element's sites, in the structure's order.", "Our list of phases has no other structure of this formula, so none was compared."], "structure": {"cell": {"a": 8.59, "b": 4.633, "c": 8.814, "beta": 116.69}, "sites": [["Sr", "2e", 0.0462, 0.25, 0.34], ["Sr", "2e", 0.5788, 0.25, 0.7117], ["In", "2e", 0.608, 0.25, 0.0944], ["Bi", "2e", 0.1433, 0.25, 0.9849], ["As", "2e", 0.7138, 0.25, 0.4318]], "relaxed_in": "r²SCAN+rVV10", "before_relaxation": {"source": "a calculated one from the Alexandria database", "space_group": "P2_1/m", "cell": {"a": 8.552, "b": 4.756, "c": 8.945, "beta": 116.77}, "sites": [["Sr", "2e", 0.0466, 0.25, 0.3415], ["Sr", "2e", 0.5771, 0.25, 0.7113], ["In", "2e", 0.6039, 0.25, 0.0952], ["Bi", "2e", 0.1415, 0.25, 0.9851], ["As", "2e", 0.7148, 0.25, 0.4351]]}}, "values": {"formation_energy_eV_per_atom": -0.96, "energy_above_hull_meV_per_atom": 46, "cohesive_energy_eV_per_atom": 3.39, "band_gap_eV": 0.0, "states_at_fermi_level_per_eV_per_atom": 0.19, "unenhanced_sommerfeld_coefficient_mJ_per_K2_per_mol_of_atoms": 0.44, "density_g_per_cm3": 6.08, "volume_Å3_per_atom": 31.34, "magnetic_order": "none", "formation_energy_with_spin_orbit_eV_per_atom": -0.958, "band_gap_with_spin_orbit_eV": 0.0, "states_at_fermi_level_with_spin_orbit_per_eV_per_atom": 0.18, "dimensions_of_bonding": 3, "is_polar": false, "nearest_neighbours_Å": {"In–As": 2.69, "Sr–As": 3.15, "In–Bi": 3.43}, "neighbours": {"Sr1": "3 As (2 at 3.15 and 1 at 3.30 Å), 1 In at 3.40 Å and 3 Bi (2 at 3.47 and 1 at 3.58 Å)", "Sr2": "3 As (1 at 3.16 and 2 at 3.23 Å), 1 In at 3.27 Å and 2 Bi at 3.53 Å", "In": "1 As at 2.69 Å, 2 In at 2.97 Å, 4 Sr (1 at 3.27, 1 at 3.40 and 2 at 3.65 Å) and 3 Bi (2 at 3.43 and 1 at 3.66 Å)", "Bi": "3 In (2 at 3.43 and 1 at 3.66 Å), 5 Sr (2 at 3.47, 2 at 3.53 and 1 at 3.58 Å) and 2 Bi at 3.48 Å", "As": "1 In at 2.69 Å and 6 Sr at 3.15 to 3.30 Å"}, "shortest_distances_of_other_pairs_Å": {"Sr–Sr": 4.0}, "lowest_mixture_of_other_formulas": [{"formula": "Sr3InBi3", "space_group": "Pnma", "share_of_atoms": 0.467, "formation_energy_eV_per_atom": -0.929, "structure_is_by_analogy": true}, {"formula": "Sr3InAs3", "space_group": "Pnma", "share_of_atoms": 0.408, "formation_energy_eV_per_atom": -1.219, "structure_is_by_analogy": true}, {"formula": "SrIn4", "space_group": "I4/mmm", "share_of_atoms": 0.062, "formation_energy_eV_per_atom": -0.404, "structure_is_from": "the Materials Project"}, {"formula": "SrIn2As2", "space_group": "P6_3/mmc", "share_of_atoms": 0.062, "formation_energy_eV_per_atom": -0.797, "structure_is_from": "the Materials Project"}], "energy_above_that_mixture_meV_per_atom": 46}, "notes_on_the_results": {"notes": ["Through its 3 As, each Sr shares edges with 3 Sr, and corners with 9 Sr (Sr–As–Sr 82 to 161°). That count leaves out In and Bi.", "The formation energy is relative to fcc Sr (ferromagnetic in r²SCAN+rVV10, unlike the real metal; the moments lower that metal by about 8 meV per Sr atom), fcc In, rhombohedral Bi and grey As.", "No moments survive from a start with parallel spins."], "on_the_method": {"known_error": "On compounds with a large volume per atom in our tests, it missed measured formation enthalpies by 0.06 eV per atom and volumes by 1.7% on average. Its competing phases and elements may have used any of our builds. Put on one zero, their energies agreed within 0.13 meV per atom in nine of ten, but about one magnetic run in fifty ended in another state."}}, "run_times": {"relaxation_and_ground_state": ["The learned potential PET-MAD, first guess at the structure, which DFT may not use (10 atoms): 13 s on 4 vCPUs (AMD EPYC).", "r²SCAN+rVV10 single point, 2 runs (10 atoms): 15 s (112 k-points, light settings) and 17 s (32 k-points, spin-polarised) on 4 vCPUs (AMD EPYC).", "r²SCAN+rVV10 single point, 2 runs (10 atoms): 10 s (112 k-points, spin-polarised, light settings) and 13 s (288 k-points) on 16 vCPUs (AMD EPYC).", "r²SCAN+rVV10 relaxation, 2 runs (10 atoms, 6 steps): 15 s (120 k-points) and 32 s (288 k-points) on 16 vCPUs (AMD EPYC).", "r²SCAN+rVV10 single point with band energies (10 atoms, 144 k-points, bands at 224 k-points): 18 s on 16 vCPUs (AMD EPYC).", "r²SCAN+rVV10 single point with density of states (10 atoms, 60 k-points, 480-point k-mesh for the density of states): 17 s on 16 vCPUs (AMD EPYC).", "r²SCAN+rVV10+SOC single point with density of states (10 atoms, 60 k-points, 480-point k-mesh for the density of states): 45 s on 16 vCPUs (AMD EPYC).", "Together these used 43 vCPU-minutes."]}}